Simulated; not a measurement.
{"formula": "Pr2(HPO3)3·H2O", "space_group": "P2_1/c", "property": "point defect", "of": {"defect": "H vacancy", "site": ["H", "4e", 0.1439, 0.7453, 0.3339]}, "method": {"name": "HSE06 supercell at one k-point, with the atoms held where r²SCAN left them after a search in PBEsol, and corrected for its size", "program": "VASP 6.6.1, with our DFT code for the band gap and the permittivities, and pydefect 0.10.1 for the correction", "known_error": "This sort of defect wasn't checked systematically, but donors' levels deeper than 0.1 eV were 0.3 eV from measured ones on average, and anion vacancies' 0.5 eV."}, "notes": ["Charges from +1 to −1 were calculated, in a supercell of 160 atoms whose images lie 12.6 Å apart. There, at one mean-value k-point, away from Γ, VASP relaxed seven defect structures with PBEsol, and then, with r²SCAN, the best at each charge that the defect held. A relaxation stops, often at its first step in the second functional, once it is predicted to gain under 4 meV more in the first or 8 meV in the second, and that gain is counted. One that runs out of steps may have up to 50 meV left. The size correction (after Kumagai and Oba) uses a static permittivity of 6.5 to 7.5 by axis. Of three sites it is on the one that is lowest at a charge of −1, by 0.04 and 0.22 eV in PBEsol. Its other charges were started only there, and on another site its levels may differ. Of the five sites that H has, only three were calculated.", "The remaining notes are on the crystal's structure and ground state.", "Pr is calculated as trivalent, with its 4f electrons held in the core, so their moment and levels are left out. Its PAW file is pslibrary's, regenerated with an added f projector that was set by agreement with VASP.", "The gap in r²SCAN is usually too narrow, but the 4f levels that are left out, above all Pr's and Tb's, can really lie inside a wide gap, and make the real one narrower still."], "caution": "Some of these results are doubtful; see the notes after them.", "values": {"host_band_gap_eV": 7.43, "stable_charges": [1, 0, -1], "transition_levels": [{"charges": "+1/0", "above_valence_band_eV": 2.83, "below_conduction_band_eV": 4.6}, {"charges": "0/-1", "above_valence_band_eV": 3.9, "below_conduction_band_eV": 3.53}]}, "structure": {"cell": {"a": 9.634, "b": 8.048, "c": 13.611, "beta": 113.51}, "sites": [["Pr", "4e", 0.0903, 0.2129, 0.4619], ["Pr", "4e", 0.317, 0.0791, 0.2676], ["H", "4e", 0.1439, 0.7453, 0.3339], ["H", "4e", 0.2784, 0.0713, 0.8298], ["H", "4e", 0.3053, 0.7294, 0.5213], ["H", "4e", 0.3603, 0.0307, 0.7515], ["H", "4e", 0.5026, 0.6077, 0.4794], ["P", "4e", 0.0446, 0.6159, 0.3289], ["P", "4e", 0.2678, 0.6953, 0.1001], ["P", "4e", 0.4447, 0.2489, 0.0542], ["O", "4e", 0.0571, 0.1682, 0.1142], ["O", "4e", 0.0609, 0.0885, 0.2895], ["O", "4e", 0.1398, 0.0362, 0.8797], ["O", "4e", 0.1444, 0.5641, 0.0446], ["O", "4e", 0.1924, 0.6718, 0.6435], ["O", "4e", 0.3362, 0.1894, 0.1052], ["O", "4e", 0.3447, 0.1165, 0.7973], ["O", "4e", 0.3431, 0.1557, 0.4529], ["O", "4e", 0.4115, 0.6185, 0.181], ["O", "4e", 0.4179, 0.6597, 0.8707]], "relaxed_in": "r²SCAN", "starting_structure": "a measured one from the Crystallography Open Database"}, "ground_state": {"method": "r²SCAN", "program": "our DFT code", "energy_above_hull_meV_per_atom": 29, "magnetic_order_without_4f_moments": "none"}, "notes_on_the_results": {"notes": ["VASP then ran HSE06 on three of the defect's structures and on the perfect cell, with the atoms held. Those are the states that were stable in r²SCAN or might become so, and the hybrid hasn't tested any other charge. The valence-band top is the perfect cell's highest level, moved by r²SCAN's step from its k-point to the true top, and the gap of 7.4 eV is HSE06's by our DFT code. The 4f electrons of Pr are held in the core, so any band edge, level or trapping that they would bring is left out.", "As the Fermi level rises through the gap, the defect's charge goes from +1 to 0, then −1. (+1/0) lies 2.83 eV above the valence-band top and 4.60 eV below the conduction-band bottom. (0/−1) lies 3.90 eV above the valence-band top and 3.53 eV below the conduction-band bottom.", "Counting from the valence-band top, the study from r²SCAN's energies, in the same gap, has (+1/0) at 2.69 eV; (0/−1) at 3.95 eV.", "At a charge of −1, its nearest P (at first 1.40 Å away) moves about 0.2 Å inwards. At a charge of 0, with one unpaired electron and 45% of the atoms' spin on one P, its nearest P (at first 1.40 Å away) moves by under 0.05 Å on average. At a charge of +1, its nearest P (at first 1.40 Å away) moves about 0.45 Å outwards.", "HSE06 often makes so wide a gap too narrow, by a few tenths of an eV or, in the widest, by over 2 eV, so levels may lie further from one edge or both than is given, and one just inside the true gap may be missed."]}, "run_times": {"this_property": ["Our DFT code, r²SCAN single point (80 atoms, 12 k-points): 16 s on 16 vCPUs (Intel Xeon).", "Our DFT code, HSE06 single point with band energies (80 atoms, 9 k-points, bands at 2 k-points): 4.7 min on 32 vCPUs (Intel Xeon).", "Our DFT code, r²SCAN single point with band energies (80 atoms, 24 k-points, bands at 4 k-points): 43 s on 16 vCPUs (Intel Xeon).", "Our DFT code, r²SCAN DFPT Γ-point phonons, permittivity and Born charges with their ground state (80 atoms, 12 k-points): 75 min on 16 vCPUs (AMD EPYC).", "pydefect, finite-size charge corrections, 8 runs: 2 to 3 s each on 4 vCPUs (AMD EPYC), summing to 22 s.", "Its runs, timed or not, include those on the perfect crystal, and the semilocal search for the defect's structures."]}}